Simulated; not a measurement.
{"property": "core-level binding energies and their shifts (XPS)", "surface": "α-cristobalite SiO₂(101) with 2.4 OSiMe₃ and 2.4 OH per nm²", "species": "What this step leaves on the surface.", "step": "First ligand exchange, on α-cristobalite SiO₂(101) with 2.4 OSiMe₃ and 2.4 OH per nm²: HfCl₄ binds at O–H and loses Cl as HCl", "equation": "O–H* + HfCl₄ → O–HfCl₃* + HCl", "notation": "A star marks what is bound to the surface.", "molecules": ["HfCl₄, hafnium tetrachloride", "HCl, hydrogen chloride"], "structure_from": "r²SCAN+rVV10 in our DFT code relaxed it, after a search with a learned potential. In that functional the step's energy is -0.13 eV, where a negative one is downhill. That doesn't show that the step occurs, and the product may have lower forms.", "series": ["Core levels after a step on several surfaces: HfCl₄ binds at X–H and loses Cl as HCl, changing the surface", "Core levels after a step on α-cristobalite SiO₂(101) with 2.4 OSiMe₃ and 2.4 OH per nm²: HfL₄ binds at O–H and loses L as HL, changing the ligand L"], "slab": "The slab was cut from the bulk crystal, with two sheets of tetrahedra. Its lowest layers are held at the bulk's places, and their cut bonds are capped with H. Its top was annealed with the learned potential PET-MAD-S 1.6, and r²SCAN+rVV10 then chose among several forms. SiMe₃ took the place of H in half of the silanols. Here its cell has 64 O, 36 Si, 12 C, 47 H, Hf and 3 Cl in all, on 1.63 nm², which makes 0.61 of the added species per nm². The groups are crowded, and this is one of several ways to place them.", "definition": "A binding energy is the energy that takes one electron out of that atom's core shell, with the other electrons relaxed and the nuclei held, as in the main line of an X-ray photoelectron spectrum (XPS). It counts from the clean face's vacuum level, with the substrate's own lines held where they are on the clean face, as spectra are aligned in practice. A measured spectrum counts from the sample's Fermi level, and so lies several eV lower, so it's the distances between the lines here, the substrate's included, that compare with one. A shift is this line less the other, so that a positive one is a higher binding energy. Its initial-state part is the change in the depth of the shell's Kohn–Sham level without a hole, and its final-state part is the rest, which is negative where the hole is better screened. Satellites, multiplets and vibrations are left out.", "method": "Plane-wave PAW DFT in VASP 6.6.1, in r²SCAN, HSE06 and PBEsol, all on that one structure, with a cutoff of 450 eV, real-space projectors, Gaussian smearing of 0.05 eV, the Γ point, and the Coulomb kernel cut off across the vacuum. The PAW files are O, Si_GW, C, H, Hf_sv_GW and Cl_GW. Each energy is the difference of two self-consistent total energies, with and without the hole (ΔSCF). The hole is spherical and has no spin, and the rest of the core is frozen. The runs have no spin. The electron leaves the slab. Our own classical correction turns the thin slab, with a hole in every cell, into a thick solid with one hole. It treats the hole as a charge in a layered dielectric (after Komsa and Pasquarello, Phys. Rev. Lett. 110, 095505, 2013), whose permittivity is the slab's own answer to a field in r²SCAN. With a hole the bands' fillings are held, with few or no empty bands, so VASP's warnings of too few bands and of their order are expected. The energy is minimised until a step gains under 3 meV, or for at most 16 steps (twice, if those still gain over 30), in PBEsol from the ground state's orbitals, and then in each other functional from the last one's. That aims at the state which grows out of the ground state, though where the hole pulls an empty level down, electrons can drift into it. Charges are Bader's, from critic2, and count the hole's own. They're only a rough guide to a shift, since a hole makes its atom's basin swell, and the border between two atoms of one element moves easily. So a species' gain of Bader electrons overstates what the hole draws from the slab, most of all where its atom is bonded to the surface. A bond here is a distance within about 0.4 Å of the sum of two covalent radii.", "scale": "The calculation gives only differences, so each functional is made to match one measured line of each element, which no shift depends on: Hf 4f7/2 at 14.2 eV from the Fermi level in hafnium (as given by the X-Ray Data Booklet), with HSE06 made to match r²SCAN on HfCl4 gas instead; Cl 2p3/2 at 207.39 eV in HCl gas (as given by Beach, 1985); O 1s at 539.9 eV in H2O gas (as given by Ozaki et al., 2016); Si 2p3/2 at 107.1 eV in SiH4 gas (our estimate from the 107.3 eV that Ozaki et al., 2016 give for Si 2p, which we take for the doublet's centre). ", "known_errors": "Our lab check was on OH, water and small molecules on oxides, half of them on TiO₂. r²SCAN missed 14 measured shifts between two lines of one element in one sample by 0.30 eV on average, or 11% of their mean size (HSE06 by 0.31 eV and PBEsol by 0.29 eV), and by 1.1 at most, and had the right sign in 14 of the 14 of 0.2 eV or more. It missed 4 distances between lines of unlike elements by 0.34 eV on average, or 0.16% (HSE06 by 0.26 eV and PBEsol by 0.53 eV), and by 0.5 at most. That met our own marks. It had no case like this one, with such a species on this sort of substrate, so these values' errors may be larger. A transition metal's own line in a compound is less sure: r²SCAN missed 6 measured shifts of Ti, Cr, Fe and Co between gases by 0.45 eV on average, or 18% (HSE06 by 0.30 eV). The scale of Hf is set in a metallic crystal, and carries over to other materials less well. On such scales r²SCAN's binding energies of gases were off from measurements by -0.1 to +0.1 eV for Sn, -1.2 to -0.3 eV for Ti, -1.1 to -0.3 eV for Cr, +0.3 to +0.4 eV for Fe and +0.2 to +0.9 eV for Co (at most 0.3%), and no other element was tested. A distance between such a line and another element's has that error too, and shifts between like compounds should be surer. On the molecules by which we chose the PAW files, r²SCAN's shifts differed on average from those of all-electron PySCF, whose whole core relaxes, by 0.04 eV for Hf (2%; 3 molecules; 0.25 eV in the final-state part alone), 0.09 eV for Cl (3%; 7 molecules; 0.03 eV in the final-state part alone), 0.03 eV for O (2%; 8 molecules; 0.05 eV in the final-state part alone) and 0.18 eV for Si (7%; 6 molecules; 0.11 eV in the final-state part alone). In tests on a few insulators and semiconductors, a line moved by 0.03 eV on average and 0.16 at most with the holes twice as far apart, at the same coverage (21 holes, in PBEsol); by 0.03 eV on average and 0.10 at most with a thicker slab (9 holes, in PBEsol); by 0.01 eV on average and 0.08 at most with a finer k-mesh (15 holes, in PBEsol); by 0.03 eV on average and 0.13 at most with a cutoff of 600 eV and exact projectors (9 holes, in r²SCAN). Between our thin slabs of one compound, the distance of the substrate's own lines from each other varies by up to about 0.4 eV (0.7 in SrTiO₃). No shift of a surface species from a free molecule was checked against measurements, and such a one also has the error of the face's vacuum level. The lines are for this coverage, and include the field of the species in the other cells. In three PBEsol tests outside metals, a quarter of the coverage moved a line by 0.14 to 0.37 eV, or 14 to 27% of the species' change to the vacuum level. A line also depends on its structure: bonds 0.02 Å shorter moved one molecule's Hf 4f by 0.22 eV.", "substrate": {"about": "Its own lines are of a hole on one atom near the clean slab's middle, which is only 7 Å under its outermost atoms, moved by their initial-state shifts to the mean of that element's atoms there.", "binding_energy_eV": {"Si 2p3/2": {"r²SCAN": 107.84, "HSE06": 107.87, "PBEsol": 107.58}, "O 1s": {"r²SCAN": 537.27, "HSE06": 537.23, "PBEsol": 537.22}}, "electronic_permittivity_in_the_slab's_middle_in_r²SCAN": 2.2, "change_of_the_vacuum_level_from_the_clean_face's_in_r²SCAN_eV": 0.15}, "lines": [{"line": "Hf 4f7/2", "atom": "Hf1", "which_is": "Hf in Cl3Hf, bonded to 3 Cl, and to O of the surface", "atoms_like_it_with_itself": 1, "bond_lengths_ang": {"Cl": [2.3, 2.33, 2.34], "surface O": [1.91]}, "height_over_the_clean_face's_outermost_heavy_atom_ang": -1.6, "binding_energy_eV": {"r²SCAN": 22.76, "HSE06": 22.77, "PBEsol": 22.31}, "shifts": [{"from": "free HfCl4's Hf bonded to 4 Cl", "eV": {"r²SCAN": -1.51, "HSE06": -1.5, "PBEsol": -1.58}, "initial-state_part_in_r²SCAN_eV": -0.72, "final-state_part_in_r²SCAN_eV": -0.79}], "in_r²SCAN": {"bader_charge_without_and_with_the_hole_e": [2.39, 2.43], "species'_gain_of_bader_electrons_with_the_hole": 0.33, "correction_for_the_hole's_images_already_included_eV": 2.14}}, {"line": "Cl 2p3/2", "atom": "Cl2", "which_is": "Cl in Cl3Hf, bonded to Hf", "atoms_like_it_with_itself": 3, "bond_lengths_ang": {"Hf": [2.3]}, "height_over_the_clean_face's_outermost_heavy_atom_ang": -2.1, "binding_energy_eV": {"r²SCAN": 204.53, "HSE06": 204.52, "PBEsol": 204.49}, "shifts": [{"from": "free HfCl4's Cl bonded to Hf", "eV": {"r²SCAN": -1.6, "HSE06": -1.63, "PBEsol": -1.65}, "initial-state_part_in_r²SCAN_eV": -0.64, "final-state_part_in_r²SCAN_eV": -0.96}], "in_r²SCAN": {"bader_charge_without_and_with_the_hole_e": [-0.57, 0.1], "species'_gain_of_bader_electrons_with_the_hole": 0.17, "range_of_the_like_atoms'_initial-state_shifts_from_this_one_eV": [-0.11, 0.05], "correction_for_the_hole's_images_already_included_eV": 2.13}}, {"line": "O 1s", "atom": "O3", "which_is": "surface O bonded to Si, and to Hf of the species", "atoms_like_it_with_itself": 1, "bond_lengths_ang": {"Si": [1.63], "species Hf": [1.91]}, "height_over_the_clean_face's_outermost_heavy_atom_ang": -3.3, "binding_energy_eV": {"r²SCAN": 536.84, "HSE06": 536.81, "PBEsol": 536.82}, "shifts": [{"from": "the substrate's own line", "eV": {"r²SCAN": -0.43, "HSE06": -0.42, "PBEsol": -0.4}, "initial-state_part_in_r²SCAN_eV": 0.32, "final-state_part_in_r²SCAN_eV": -0.75}], "in_r²SCAN": {"bader_charge_without_and_with_the_hole_e": [-1.4, -0.81], "correction_for_the_hole's_images_already_included_eV": 2.09}}], "agreement_of_the_functionals": {"shifts_whose_sign_they_agree_on": 3, "shifts_whose_sign_they_disagree_on": 0, "their_mean_span": "0.05 eV, or 4% of the shifts' mean size"}, "clean_face's_top_atoms'_binding_energies_in_r²SCAN_eV": ["O bonded to H and Si, 3.3 Å deep: 537.76", "O bonded to 2 Si, 2.7 Å deep: 536.72"], "structure": {"about": "In Å, with z along the outward normal. The atoms with lines are numbered, and the rest of the species and the slab's nearest atoms follow.", "cell_ang": [[12.857, 0.0, 0.0], [-2.052, 12.692, 0.0], [0.0, 0.0, 23.0]], "atoms": ["Hf1 0.00 0.00 0.00", "Cl2 -1.48 -1.69 -0.51", "O3 0.26 0.75 -1.73", "Cl 1.87 -1.20 0.75", "Cl -1.20 1.30 1.51", "Si 0.34 0.17 -3.25", "H 1.85 1.42 0.87", "O 1.12 -1.25 -3.16", "H 1.35 2.68 -0.34", "O 1.16 1.19 -4.18", "O -1.13 -0.08 -3.86", "H -3.34 -1.21 1.45", "H 3.46 -1.71 -1.50", "H -0.41 4.07 1.76", "H -3.80 -3.38 -0.08", "H -0.62 -3.67 1.48", "C 1.98 2.46 0.52", "H 4.92 -0.51 0.04", "H 1.96 -4.43 0.47", "O -3.50 -0.52 -2.81", "H 1.65 3.09 1.35", "O -1.51 -5.04 -1.16", "O -2.61 1.95 -3.15", "O 0.69 3.68 -3.47", "O 0.17 -3.70 -2.75", "Si 1.77 2.69 -4.15", "O -2.38 -3.66 -3.25", "H 4.22 1.05 2.09", "H -4.04 1.16 -0.59"]}, "run_times": ["the ground state of a slab in VASP, in PBEsol and then r²SCAN and then HSE06, with its answer to a field (163 atoms): 2,264 s on 16 vCPUs (AMD EPYC).", "a core hole of a slab in VASP, in PBEsol and then r²SCAN and then HSE06, 3 runs (163 atoms): 1,493 to 3,776 s each on 16 vCPUs (AMD EPYC, Intel Xeon)."]}